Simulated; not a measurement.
{"formula": "La4Ni3Ir", "space_group": "Pmm2", "property": "Bader charges", "method": {"name": "r²SCAN, with Bader's analysis of the density", "program": "our DFT code", "known_error": "In our tests on over 100 crystals, our DFT code's and VASP's mean charges of an element differed by 0.01 e in the median, and by about 0.3 e at most, in perchlorates, where our DFT code's match a calculation with all the electrons."}, "notes": ["Sites are numbered by element in the order of the structure's list, and are given only where an element's atoms differ by 0.05 e or more.", "A Bader charge is not an oxidation state: in a salt it's usually smaller, and in an alloy it also counts how the atoms share the space.", "Our own script averages the atoms' charges, and gives any maximum of the density on a bond between two like atoms of a non-metal or metalloid to those atoms.", "Electrons between the atoms, as in an electride, count as an atom's unless the density has a maximum there.", "The values leave out spin–orbit coupling."], "structure": {"cell": {"a": 3.908, "b": 4.304, "c": 10.985}, "sites": [["La", "1a", 0, 0, 0], ["La", "1b", 0, 0.5, 0.2698], ["La", "1c", 0.5, 0, 0.5031], ["La", "1d", 0.5, 0.5, 0.7726], ["Ni", "1a", 0, 0, 0.704], ["Ni", "1b", 0, 0.5, 0.567], ["Ni", "1c", 0.5, 0, 0.2206], ["Ir", "1d", 0.5, 0.5, 0.054]], "relaxed_in": "r²SCAN", "starting_structure": "a calculated one from the Alexandria database"}, "values": {"mean_charges_e": {"La": 1.22, "Ni": -1.07, "Ir": -1.66}, "charges_of_unlike_sites_e": {"La1": 1.29, "La2": 1.23, "La3": 1.15, "La4": 1.19, "Ni1": -1.11, "Ni2": -1.11, "Ni3": -0.98}, "mean_basin_volumes_Å3": {"La": 23.4, "Ni": 21.3, "Ir": 27.3}}, "ground_state": {"method": "r²SCAN", "program": "our DFT code", "energy_above_hull_meV_per_atom": 22, "magnetic_order": "none"}, "run_times": {"this_property": ["Our DFT code, r²SCAN single point with Bader charges (8 atoms, 486 k-points): 77 s on 4 vCPUs (Intel Xeon)."]}}